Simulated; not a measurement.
{"formula": "Sr5Sn2As6", "space_group": "Pbam", "property": "Bader charges", "method": {"name": "r²SCAN+rVV10, with Bader's analysis of the density", "program": "our DFT code", "known_error": "In our tests on over 100 crystals, our DFT code's and VASP's mean charges of an element differed by 0.01 e in the median, and by about 0.3 e at most, in perchlorates, where our DFT code's match a calculation with all the electrons."}, "notes": ["Sites are numbered by element in the order of the structure's list, and are given only where an element's atoms differ by 0.05 e or more.", "A Bader charge is not an oxidation state: in a salt it's usually smaller, and in an alloy it also counts how the atoms share the space.", "Our own script averages the atoms' charges, and gives any maximum of the density on a bond between two like atoms of a non-metal or metalloid to those atoms.", "The values leave out spin–orbit coupling."], "caution": "The crystal's structure or ground state is in some doubt; see the notes after the results.", "values": {"mean_charges_e": {"Sr": 1.43, "Sn": 0.6, "As": -1.39}, "charges_of_unlike_sites_e": {"As1": -1.15, "As2": -1.46, "As3": -1.55}, "mean_basin_volumes_Å3": {"Sr": 20.0, "Sn": 24.4, "As": 37.5}}, "structure": {"cell": {"a": 12.466, "b": 14.123, "c": 4.248}, "sites": [["Sr", "2a", 0, 0, 0], ["Sr", "4g", 0.1213, 0.2417, 0], ["Sr", "4g", 0.1293, 0.5681, 0], ["Sn", "4h", 0.2143, 0.8955, 0.5], ["As", "4g", 0.1315, 0.8039, 0], ["As", "4h", 0.0768, 0.397, 0.5], ["As", "4h", 0.1702, 0.0774, 0.5]], "relaxed_in": "r²SCAN+rVV10", "starting_structure": "a measured one from the Crystallography Open Database"}, "ground_state": {"method": "r²SCAN+rVV10", "program": "our DFT code", "energy_above_hull_meV_per_atom": 0, "magnetic_order": "none"}, "notes_on_the_results": {"notes": ["The remaining notes are on the crystal's structure and ground state.", "In r²SCAN+rVV10, a gap as narrow as this crystal's is often half the real one, or less."]}, "run_times": {"this_property": ["Our DFT code, r²SCAN+rVV10 single point with Bader charges (26 atoms, 81 k-points): 28 s on 16 vCPUs (AMD EPYC)."]}}